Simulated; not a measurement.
{"series": "Ions by the loss of F from PdFₙ, in the gas", "what_changes": "the number of F ligands, n", "about": "These values are gathered from the members' own records, and the series may have further members that aren't given here. A pair of members is compared in the methods that have both. The methods disagree on it if two put it in opposite orders, each by more than any stated margin, and it's otherwise too close to tell if one is within that margin. Signs are counted likewise. A percentage is null where the mean size is within the margin. Agreement between methods doesn't show that they're right.", "quantities": [{"quantity": "the threshold at 0 K of dissociative attachment, with the electron on what is lost, in eV", "methods_and_checks": ["A threshold is the least energy that an electron has to bring for the parts at rest, with no barrier or resonance calculated, and a negative one means that the step gives out energy. Single points in PySCF, in a triple-zeta basis with diffuse functions (quadruple zeta for CCSD(T)), on ωB97X-D3(BJ) structures, with a shared spin–orbit shift and, unless the value is vertical, zero-point energy. A member may never have been made. Each ion has the lowest form that any start reached. Other isomers weren't searched for, and may lie lower. Thresholds of attachment aren't checked against measurements."], "members": [{"member": "e⁻ + PdF2 → PdF + F⁻", "note": "The singlet of PdF2 lies too close to its triplet to be sure of its spin.", "ωB97M-V": -0.4, "PBE0-D3(BJ)": -0.15, "r²SCAN-D4": 0.21, "B2GP-PLYP-D3(BJ)": -0.42, "CCSD(T)": -0.29}, {"member": "e⁻ + PdF3 → PdF2 + F⁻", "note": "The singlet of PdF2 lies too close to its triplet to be sure of its spin.", "ωB97M-V": -1.58, "PBE0-D3(BJ)": -1.37, "r²SCAN-D4": -0.9, "B2GP-PLYP-D3(BJ)": -1.5, "CCSD(T)": -1.46}, {"member": "e⁻ + PdF4 → PdF3 + F⁻", "ωB97M-V": -1.92, "PBE0-D3(BJ)": -1.59, "r²SCAN-D4": -1.06, "B2GP-PLYP-D3(BJ)": -1.73, "CCSD(T)": -1.88}], "agreement": {"margin": 0.05, "all methods": {"on_each_member's_sign": {"agree": 2, "disagree": 1}, "on_each_pair's_order": {"agree": 3, "disagree": 0}}, "PBE0-D3(BJ) against ωB97M-V": {"on_each_member's_sign": {"agree": 3, "disagree": 0}, "on_each_pair's_order": {"agree": 3, "disagree": 0}, "mean_difference": 0.263, "mean_absolute_difference_as_percent_of_the_mean_size": 20.3, "mean_absolute_difference_in_changes_between_members_as_percent_of_their_mean_size": 7.9}, "r²SCAN-D4 against ωB97M-V": {"on_each_member's_sign": {"agree": 2, "disagree": 1}, "on_each_pair's_order": {"agree": 3, "disagree": 0}, "mean_difference": 0.717, "mean_absolute_difference_as_percent_of_the_mean_size": 55.1, "mean_absolute_difference_in_changes_between_members_as_percent_of_their_mean_size": 16.4}, "B2GP-PLYP-D3(BJ) against ωB97M-V": {"on_each_member's_sign": {"agree": 3, "disagree": 0}, "on_each_pair's_order": {"agree": 3, "disagree": 0}, "mean_difference": 0.0833, "mean_absolute_difference_as_percent_of_the_mean_size": 7.4, "mean_absolute_difference_in_changes_between_members_as_percent_of_their_mean_size": 13.8}, "CCSD(T) against ωB97M-V": {"on_each_member's_sign": {"agree": 3, "disagree": 0}, "on_each_pair's_order": {"agree": 3, "disagree": 0}, "mean_difference": 0.09, "mean_absolute_difference_as_percent_of_the_mean_size": 6.9, "mean_absolute_difference_in_changes_between_members_as_percent_of_their_mean_size": 5.3}}}, {"quantity": "the threshold at 0 K of dissociative ionisation, in eV", "methods_and_checks": ["A threshold is the least energy that an electron has to bring for the parts at rest, with no barrier or resonance calculated, and a negative one means that the step gives out energy. Single points in PySCF, in a triple-zeta basis with diffuse functions (quadruple zeta for CCSD(T)), on ωB97X-D3(BJ) structures, with a shared spin–orbit shift and, unless the value is vertical, zero-point energy. A member may never have been made. Each ion has the lowest form that any start reached. Other isomers weren't searched for, and may lie lower. The check that follows covers only the members that are marked as within it. On 16 measured thresholds of dissociative ionisation (of halomethanes, three hydrides and three carbonyls), ωB97M-V is off by a mean of 0.25 eV (2.1%), which passes the limit of 3% that was set beforehand, as do its trends."], "members": [{"member": "e⁻ + PdF3 → PdF2⁺ + F + 2 e⁻", "note": "The doublet of PdF2⁺ lies too close to its quartet to be sure of its spin.", "ωB97M-V": 13.4, "PBE0-D3(BJ)": 13.26, "r²SCAN-D4": 13.44, "B2GP-PLYP-D3(BJ)": 13.27, "CCSD(T)": 13.45}, {"member": "e⁻ + PdF4 → PdF3⁺ + F + 2 e⁻", "note": "The methods disagree on the spin of PdF3⁺: the triplet is lower in PBE0-D3(BJ) and r²SCAN-D4, by up to 0.51 eV. The relaxed PdF3⁺ is taken as the singlet in every method.", "ωB97M-V": 13.96, "PBE0-D3(BJ)": 14.15, "r²SCAN-D4": 14.52, "B2GP-PLYP-D3(BJ)": 13.97, "CCSD(T)": 13.79}], "agreement": {"margin": 0.05, "all methods": {"on_each_member's_sign": {"agree": 2, "disagree": 0}, "on_each_pair's_order": {"agree": 1, "disagree": 0}}, "PBE0-D3(BJ) against ωB97M-V": {"on_each_member's_sign": {"agree": 2, "disagree": 0}, "on_each_pair's_order": {"agree": 1, "disagree": 0}, "mean_difference": 0.025, "mean_absolute_difference_as_percent_of_the_mean_size": 1.2, "mean_absolute_difference_in_changes_between_members_as_percent_of_their_mean_size": 58.9}, "r²SCAN-D4 against ωB97M-V": {"on_each_member's_sign": {"agree": 2, "disagree": 0}, "on_each_pair's_order": {"agree": 1, "disagree": 0}, "mean_difference": 0.3, "mean_absolute_difference_as_percent_of_the_mean_size": 2.2, "mean_absolute_difference_in_changes_between_members_as_percent_of_their_mean_size": 92.9}, "B2GP-PLYP-D3(BJ) against ωB97M-V": {"on_each_member's_sign": {"agree": 2, "disagree": 0}, "on_each_pair's_order": {"agree": 1, "disagree": 0}, "mean_difference": -0.06, "mean_absolute_difference_as_percent_of_the_mean_size": 0.5, "mean_absolute_difference_in_changes_between_members_as_percent_of_their_mean_size": 25.0}, "CCSD(T) against ωB97M-V": {"on_each_member's_sign": {"agree": 2, "disagree": 0}, "on_each_pair's_order": {"agree": 1, "disagree": 0}, "mean_difference": -0.06, "mean_absolute_difference_as_percent_of_the_mean_size": 0.8, "mean_absolute_difference_in_changes_between_members_as_percent_of_their_mean_size": 39.3}}}, {"quantity": "the threshold at 0 K of dissociative attachment, with the electron on what remains, in eV", "methods_and_checks": ["A threshold is the least energy that an electron has to bring for the parts at rest, with no barrier or resonance calculated, and a negative one means that the step gives out energy. Single points in PySCF, in a triple-zeta basis with diffuse functions (quadruple zeta for CCSD(T)), on ωB97X-D3(BJ) structures, with a shared spin–orbit shift and, unless the value is vertical, zero-point energy. A member may never have been made. Each ion has the lowest form that any start reached. Other isomers weren't searched for, and may lie lower. Thresholds of attachment aren't checked against measurements."], "members": [{"member": "e⁻ + PdF3 → PdF2⁻ + F", "ωB97M-V": -1.76, "PBE0-D3(BJ)": -1.45, "r²SCAN-D4": -0.72, "B2GP-PLYP-D3(BJ)": -1.72, "CCSD(T)": -1.63}, {"member": "e⁻ + PdF4 → PdF3⁻ + F", "note": "CCSD(T) is unsure, since its triples move it by 0.69 eV for this value.", "ωB97M-V": -3.36, "PBE0-D3(BJ)": -2.84, "r²SCAN-D4": -1.91, "B2GP-PLYP-D3(BJ)": -3.06, "CCSD(T)": -3.31}], "agreement": {"margin": 0.05, "all methods": {"on_each_member's_sign": {"agree": 2, "disagree": 0}, "on_each_pair's_order": {"agree": 1, "disagree": 0}}, "PBE0-D3(BJ) against ωB97M-V": {"on_each_member's_sign": {"agree": 2, "disagree": 0}, "on_each_pair's_order": {"agree": 1, "disagree": 0}, "mean_difference": 0.415, "mean_absolute_difference_as_percent_of_the_mean_size": 16.2, "mean_absolute_difference_in_changes_between_members_as_percent_of_their_mean_size": 13.1}, "r²SCAN-D4 against ωB97M-V": {"on_each_member's_sign": {"agree": 2, "disagree": 0}, "on_each_pair's_order": {"agree": 1, "disagree": 0}, "mean_difference": 1.25, "mean_absolute_difference_as_percent_of_the_mean_size": 48.6, "mean_absolute_difference_in_changes_between_members_as_percent_of_their_mean_size": 25.6}, "B2GP-PLYP-D3(BJ) against ωB97M-V": {"on_each_member's_sign": {"agree": 2, "disagree": 0}, "on_each_pair's_order": {"agree": 1, "disagree": 0}, "mean_difference": 0.17, "mean_absolute_difference_as_percent_of_the_mean_size": 6.6, "mean_absolute_difference_in_changes_between_members_as_percent_of_their_mean_size": 16.2}, "CCSD(T) against ωB97M-V": {"on_each_member's_sign": {"agree": 2, "disagree": 0}, "on_each_pair's_order": {"agree": 1, "disagree": 0}, "mean_difference": 0.09, "mean_absolute_difference_as_percent_of_the_mean_size": 3.5, "mean_absolute_difference_in_changes_between_members_as_percent_of_their_mean_size": 5.0}}}]}